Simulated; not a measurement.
{"formula": "LaYF6", "space_group": "P4_2/m", "property": "Bader charges", "method": {"name": "r²SCAN, with Bader's analysis of the density", "program": "our DFT code", "known_error": "In our tests on over 100 crystals, our DFT code's and VASP's mean charges of an element differed by 0.01 e in the median, and by about 0.3 e at most, in perchlorates, where our DFT code's match a calculation with all the electrons."}, "notes": ["A Bader charge is not an oxidation state: in a salt it's usually smaller, and in an alloy it also counts how the atoms share the space.", "Our own script averages the atoms' charges, and gives any maximum of the density on a bond between two like atoms of a non-metal or metalloid to those atoms.", "The remaining notes are on the crystal's structure and ground state.", "The gap of a halide in r²SCAN is typically 25 to 35% too narrow, by our tests."], "values": {"mean_charges_e": {"La": 2.41, "Y": 2.42, "F": -0.8}, "mean_basin_volumes_Å3": {"La": 18.4, "Y": 11.7, "F": 14.4}}, "structure": {"cell": {"a": 5.408, "c": 7.967}, "sites": [["La", "2a", 0, 0, 0], ["Y", "2f", 0.5, 0.5, 0.25], ["F", "4j", 0.3035, 0.3569, 0], ["F", "8k", 0.1773, 0.2735, 0.3122]], "relaxed_in": "r²SCAN", "starting_structure": "a calculated one from the Alexandria database"}, "ground_state": {"method": "r²SCAN", "program": "our DFT code", "energy_above_hull_meV_per_atom": 92, "magnetic_order": "none"}, "run_times": {"this_property": ["Our DFT code, r²SCAN single point with Bader charges (16 atoms, 150 k-points): 16 s on 4 vCPUs (AMD EPYC)."]}}